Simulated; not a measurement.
{"material": "amorphous SiO₂/largely crystalline HfO₂ with an oxide layer of 50% Ba and 50% Dy", "family": "dipole layers between amorphous silica and largely crystalline hafnia", "design": {"dopant": "Dy", "codopant": "Ba", "share": 50}, "added_cations_1e14_per_cm2": {"Ba": 3.63, "Dy": 3.63}, "method": "Learned potentials made this structure. NEP89 quenched the two films, and PET-MAD relaxed them, and then, with every mass set to 25 u, melted the middle of the stack at 5000 K, held it at 3200 K for 4.5 ps, cooled it to 1400 K in 9 ps and then to 100 K, and relaxed it. r²SCAN in our DFT code at 500 eV (PAW, Γ point, dipole correction) then relaxed it for up to 12 steps, towards 0.12 eV/Å. Atoms tagged 0 stayed where the potentials put them, and those tagged 2 moved as one body. The undoped stacks' and crystalline oxides' values were calculated beforehand in our DFT code, with the same PAW files. A threshold shift is the vacuum step of a blank, which is the same stack with a layer of HfO₂, less this stack's. The learned potential is poor for open 4f shells, so it melted Y in place of Dy, and only the DFT relaxation tells the two apart. There Dy is trivalent, with its 4f electrons held in the core, so their levels are left out of the gap.", "check_against_measurements": "This method missed its check: for six elements, differences between mean shifts were 0.32 V off, where 0.25 was allowed and predicting no change gives 0.44. That supports a large change's direction, and not its size. The other quantities are unchecked. No measured shift was compared for Ba. Measured with Dy alone, in other stacks: about −0.25 V from a 1 nm cap, of which an unknown share reached the interface (Van Elshocht et al., Journal of Vacuum Science and Technology B 27, 209, 2009).", "limits": "There is no silicon channel, gate metal or fixed charge, and the layer was put at the interface by hand. The potentials have no explicit long-range electrostatics. PET-MAD's energies favour large dipoles more than r²SCAN's do, so it probably exaggerates differences between layers. The slab's free faces can set its gap. The melt's height is fixed by an assumed volume for each oxide, which the added thickness mostly repeats.", "note": "This is one small glass. Its step scatters from glass to glass by 0.6 to 1.2 V, depending on the layer, so only the mean of many is a prediction. A state's shares are as our DFT code divides it among the atoms, and another division would give other shares.", "caution": "Some of these results are doubtful; see the notes after them.", "zero_of_the_shifts": "The blank only adds HfO₂ to HfO₂, which should shift nothing, yet its vacuum step lies 0.26 ± 0.05 V from that of the stack with no layer, for an unknown cause. So the zero of these shifts is unsure by about that much, and those from the blank were mostly more negative than the measured ones.", "threshold_shift_of_all_cells_V": {"mean": -0.98, "standard_error": 0.08, "cells": 128, "mean_from_the_stack_with_no_layer": -0.715}, "r2SCAN": {"vacuum_step_hafnia_less_silica_eV": -0.019, "slab_gap_eV": 3.834, "highest_filled_state_shares": {"O": 0.95, "Si": 0.0, "Hf": 0.05, "Dy": 0.0, "Ba": 0.0}, "lowest_empty_state_shares": {"O": 0.65, "Si": 0.31, "Hf": 0.01, "Dy": 0.01, "Ba": 0.02}, "threshold_shift_V": -0.748, "largest_force_left_eV_per_angstrom": 0.194, "dopants": {"Ba": {"effective_coordination_number": 6.18, "oxygen_bond_angstrom": 2.771, "share_of_its_oxygens_on_Si": 0.6, "share_of_its_oxygens_on_Hf": 0.64}, "Dy": {"effective_coordination_number": 5.89, "oxygen_bond_angstrom": 2.3, "share_of_its_oxygens_on_Si": 0.56, "share_of_its_oxygens_on_Hf": 0.61}}, "Si_O_Si_bridges": 40, "oxygens_on_one_Si": 16, "O_O_bonds": 0}, "structure_from_the_learned_potentials": {"cell_angstrom": [10.5, 10.5, 30.0], "elements": "O Si Si O O Si Si O O Si O O O O O O Si Si O O O O O Si O O O O O Si O O Si Si Si O O O O O Si O Si O O Si O Si O O O O O O Si Si Si O Si O Si O O O O O Si Si Si O O O O O Hf O O O O O Hf O Hf O Hf O O O O Hf O O O O O Hf O Hf Hf O Hf O O Hf Hf O O O O Hf O O Hf O O Hf Hf O Hf Hf O Hf Hf O O O Hf O O O O Hf O Hf O O Hf Hf O O O O O O O O Dy O Ba Dy O Ba O O O O Ba O O Dy Dy Ba", "tags": "100010010110110111110011000011111010011100101100100110011100101100100111222212212121221211222221122221211212112212211212111111212112211222111111111111111111111111", "positions_angstrom": [[3.922, 1.6, 9.966], [0.858, 0.258, 6.85], [0.683, 7.931, 6.502], [0.767, 7.976, 8.132], [9.579, 4.605, 14.628], [5.648, 7.048, 6.757], [1.409, 3.101, 6.915], [1.61, 6.35, 10.667], [6.904, 7.275, 5.704], [0.01, 2.79, 11.558], [7.118, 5.987, 18.18], [8.52, 2.298, 8.377], [1.411, 2.278, 10.866], [5.358, 10.419, 11.766], [2.857, 6.079, 8.222], [10.1, 1.622, 12.583], [2.563, 7.627, 11.239], [5.344, 0.756, 10.338], [3.829, 2.156, 16.194], [10.039, 9.409, 10.091], [10.346, 3.455, 6.657], [1.143, 9.414, 5.968], [6.354, 8.643, 13.414], [0.24, 0.496, 13.572], [4.306, 6.373, 6.101], [8.108, 4.556, 7.156], [7.948, 8.412, 7.789], [8.141, 2.042, 5.904], [6.625, 7.889, 10.939], [7.796, 2.699, 9.771], [9.067, 7.525, 11.775], [3.91, 6.764, 10.607], [0.551, 4.627, 13.927], [8.178, 8.204, 6.168], [6.512, 9.218, 11.928], [1.36, 10.481, 8.373], [1.685, 6.778, 5.974], [3.217, 4.169, 10.114], [5.784, 9.953, 9.453], [10.383, 9.57, 12.771], [8.206, 0.493, 6.458], [6.148, 6.028, 7.905], [6.598, 6.044, 16.581], [6.993, 0.261, 7.553], [7.539, 7.264, 15.921], [9.394, 9.132, 11.557], [1.627, 2.932, 8.502], [8.802, 3.104, 6.981], [7.987, 9.941, 11.712], [5.395, 8.51, 7.486], [6.852, 3.969, 9.407], [6.841, 4.639, 15.859], [1.654, 3.654, 14.684], [9.749, 0.4, 6.972], [2.838, 5.842, 6.628], [2.607, 2.667, 9.826], [7.757, 6.665, 11.116], [2.876, 7.963, 12.762], [6.639, 9.308, 8.221], [1.596, 1.596, 6.282], [0.866, 7.27, 17.494], [2.412, 4.269, 6.342], [10.144, 6.502, 16.737], [0.383, 4.127, 12.363], [9.667, 7.594, 5.979], [8.064, 9.692, 5.463], [2.878, 5.732, 9.801], [0.899, 9.18, 9.223], [7.376, 5.182, 8.473], [8.15, 6.121, 9.599], [8.172, 9.762, 16.834], [2.085, 8.887, 10.316], [4.463, 6.48, 22.726], [4.133, 8.229, 24.536], [2.985, 9.98, 24.111], [6.942, 4.73, 24.49], [6.008, 8.429, 18.429], [9.386, 8.233, 24.534], [6.985, 9.983, 22.531], [0.284, 8.78, 15.347], [0.321, 1.23, 23.004], [4.585, 2.948, 18.727], [5.578, 4.729, 23.012], [0.488, 0.333, 18.799], [2.988, 2.98, 24.108], [1.69, 4.735, 24.487], [1.0, 6.175, 13.997], [6.991, 6.474, 22.529], [5.734, 1.139, 20.914], [6.325, 9.853, 20.101], [4.461, 2.98, 22.717], [4.459, 9.983, 22.726], [9.712, 6.484, 22.721], [1.688, 1.23, 24.477], [9.385, 4.735, 24.537], [3.397, 1.211, 17.975], [2.307, 7.479, 16.725], [8.241, 6.48, 24.114], [5.576, 1.232, 23.015], [9.383, 1.226, 24.532], [8.239, 2.981, 24.119], [6.676, 1.716, 10.415], [1.735, 2.984, 22.524], [1.693, 2.865, 20.202], [3.038, 2.253, 14.442], [6.991, 2.981, 22.532], [2.345, 4.668, 20.604], [9.711, 2.984, 22.728], [3.089, 9.513, 18.824], [9.483, 1.501, 19.503], [9.705, 9.98, 22.716], [6.944, 8.23, 24.482], [0.051, 10.38, 16.746], [1.735, 9.977, 22.523], [1.74, 6.48, 22.524], [5.946, 2.932, 20.057], [6.169, 6.702, 20.035], [4.13, 1.235, 24.536], [4.133, 8.188, 17.695], [2.987, 6.479, 24.112], [2.925, 1.208, 20.132], [1.688, 10.09, 20.267], [2.343, 6.584, 20.389], [7.763, 7.852, 20.158], [10.276, 3.331, 19.711], [0.42, 1.187, 20.98], [0.326, 4.734, 23.009], [4.027, 6.703, 19.248], [1.692, 8.232, 24.481], [8.087, 10.48, 19.413], [4.341, 9.175, 15.929], [8.239, 9.979, 24.113], [6.942, 1.234, 24.491], [7.285, 1.013, 17.44], [5.307, 8.296, 20.951], [4.132, 4.726, 24.531], [0.325, 8.234, 23.006], [5.574, 8.231, 23.012], [2.002, 0.191, 16.54], [10.014, 0.786, 14.957], [1.254, 6.278, 18.733], [5.549, 0.456, 18.361], [4.402, 3.207, 13.504], [9.33, 1.563, 17.439], [1.139, 8.207, 20.799], [6.676, 1.068, 15.592], [6.439, 9.328, 15.408], [5.818, 4.812, 20.79], [7.359, 3.014, 13.926], [2.377, 8.93, 14.823], [1.892, 0.566, 13.714], [9.38, 4.179, 17.35], [7.566, 2.594, 18.952], [7.253, 5.585, 12.172], [2.013, 2.696, 18.223], [9.083, 2.99, 10.751], [4.866, 5.836, 13.054], [5.05, 6.549, 16.519], [0.099, 8.596, 18.015], [8.412, 8.021, 18.126], [9.621, 7.026, 14.65], [3.33, 4.644, 17.216]]}, "structure_after_r2SCAN": {"cell_angstrom": [10.5, 10.5, 30.0], "elements": "O Si Si O O Si Si O O Si O O O O O O Si Si O O O O O Si O O O O O Si O O Si Si Si O O O O O Si O Si O O Si O Si O O O O O O Si Si Si O Si O Si O O O O O Si Si Si O O O O O Hf O O O O O Hf O Hf O Hf O O O O Hf O O O O O Hf O Hf Hf O Hf O O Hf Hf O O O O Hf O O Hf O O Hf Hf O Hf Hf O Hf Hf O O O Hf O O O O Hf O Hf O O Hf Hf O O O O O O O O Dy O Ba Dy O Ba O O O O Ba O O Dy Dy Ba", "tags": "100010010110110111110011000011111010011100101100100110011100101100100111222212212121221211222221122221211212112212211212111111212112211222111111111111111111111111", "positions_angstrom": [[3.921, 1.559, 9.959], [0.858, 0.258, 6.85], [0.683, 7.931, 6.502], [0.767, 7.976, 8.132], [9.426, 4.184, 14.437], [5.648, 7.048, 6.757], [1.409, 3.101, 6.915], [1.549, 6.239, 10.557], [6.904, 7.275, 5.704], [-0.035, 2.748, 11.457], [6.423, 5.273, 17.902], [8.52, 2.298, 8.377], [1.385, 2.202, 10.815], [5.407, 10.385, 11.752], [2.857, 6.079, 8.222], [9.917, 1.538, 12.362], [2.464, 7.497, 11.202], [5.343, 0.742, 10.34], [3.22, 1.535, 15.972], [10.017, 9.453, 10.047], [10.346, 3.455, 6.657], [1.143, 9.414, 5.968], [6.221, 8.357, 13.213], [0.098, 0.486, 13.396], [4.306, 6.373, 6.101], [8.108, 4.556, 7.156], [7.948, 8.412, 7.789], [8.141, 2.042, 5.904], [6.716, 7.911, 10.731], [7.785, 2.702, 9.759], [9.138, 7.494, 11.647], [3.861, 6.694, 10.612], [0.389, 4.505, 13.825], [8.178, 8.204, 6.168], [6.509, 9.122, 11.854], [1.36, 10.481, 8.373], [1.685, 6.778, 5.974], [3.239, 4.105, 10.094], [5.761, 9.972, 9.422], [10.477, 9.497, 12.674], [8.206, 0.493, 6.458], [6.148, 6.028, 7.905], [5.946, 5.34, 16.306], [6.993, 0.261, 7.553], [6.7, 6.688, 15.643], [9.416, 9.091, 11.52], [1.627, 2.932, 8.502], [8.802, 3.104, 6.981], [7.994, 9.86, 11.787], [5.395, 8.51, 7.486], [6.852, 3.969, 9.407], [6.52, 4.088, 15.473], [1.652, 3.686, 14.504], [9.749, 0.4, 6.972], [2.838, 5.842, 6.628], [2.599, 2.616, 9.821], [7.81, 6.684, 11.059], [2.637, 7.689, 12.75], [6.639, 9.308, 8.221], [1.596, 1.596, 6.282], [0.039, 6.596, 17.358], [2.412, 4.269, 6.342], [9.205, 6.055, 16.588], [0.406, 4.062, 12.242], [9.667, 7.594, 5.979], [8.064, 9.692, 5.463], [2.871, 5.658, 9.778], [0.899, 9.18, 9.223], [7.376, 5.182, 8.473], [8.192, 6.072, 9.577], [7.376, 9.178, 16.543], [2.049, 8.81, 10.317], [3.372, 5.586, 22.292], [3.042, 7.336, 24.103], [1.893, 9.086, 23.678], [5.85, 3.836, 24.057], [5.226, 7.636, 18.069], [8.295, 7.339, 24.101], [5.893, 9.09, 22.098], [-0.796, 8.265, 15.072], [-0.771, 0.337, 22.571], [3.694, 2.051, 18.516], [4.486, 3.836, 22.579], [-0.438, -0.189, 18.29], [1.896, 2.086, 23.675], [0.598, 3.842, 24.054], [0.492, 6.109, 13.918], [5.899, 5.58, 22.096], [4.734, 0.248, 20.512], [5.469, 9.006, 19.766], [3.369, 2.086, 22.284], [3.368, 9.089, 22.293], [8.62, 5.59, 22.288], [0.597, 0.337, 24.044], [8.294, 3.842, 24.104], [2.539, 0.419, 17.616], [1.43, 6.756, 16.515], [7.149, 5.587, 23.681], [4.484, 0.339, 22.582], [8.292, 0.332, 24.099], [7.147, 2.088, 23.686], [6.681, 1.71, 10.427], [0.644, 2.09, 22.091], [0.837, 2.015, 19.833], [2.903, 2.129, 14.19], [5.899, 2.087, 22.099], [1.654, 3.777, 20.182], [8.62, 2.091, 22.295], [2.236, 8.701, 18.427], [8.552, 0.849, 19.137], [8.613, 9.087, 22.282], [5.853, 7.336, 24.049], [-0.81, 9.881, 16.303], [0.644, 9.084, 22.09], [0.648, 5.586, 22.091], [5.051, 2.101, 19.833], [5.379, 5.888, 19.705], [3.038, 0.341, 24.103], [3.332, 7.406, 17.38], [1.896, 5.586, 23.679], [1.908, 0.292, 19.711], [0.61, 9.175, 19.671], [1.559, 5.715, 20.107], [6.899, 7.175, 19.889], [9.432, 2.628, 19.497], [-0.612, 0.256, 20.555], [-0.766, 3.841, 22.576], [3.219, 5.895, 18.894], [0.6, 7.339, 24.048], [7.201, 9.77, 19.064], [3.526, 8.258, 15.577], [7.147, 9.086, 23.68], [5.85, 0.341, 24.058], [6.379, 0.396, 17.145], [4.375, 7.44, 20.533], [3.04, 3.832, 24.098], [-0.767, 7.34, 22.573], [4.482, 7.338, 22.579], [1.202, -0.605, 16.176], [9.656, 0.62, 14.679], [0.414, 5.428, 18.445], [4.662, -0.396, 17.889], [4.437, 2.907, 13.302], [8.368, 1.031, 17.041], [0.324, 7.306, 20.405], [5.886, 0.444, 15.254], [5.613, 8.728, 15.211], [4.834, 4.008, 20.409], [7.044, 2.176, 13.761], [1.442, 8.093, 14.622], [1.683, 0.715, 13.491], [8.891, 3.571, 17.079], [6.658, 1.88, 18.71], [7.365, 5.743, 12.277], [1.14, 1.949, 17.837], [9.074, 3.082, 10.663], [4.798, 5.513, 13.12], [4.35, 5.626, 16.182], [-0.556, 7.97, 18.001], [7.638, 7.427, 17.85], [8.735, 6.403, 14.38], [2.565, 3.928, 17.188]]}, "notes_on_the_results": {"known_limit": "Where our DFT code holds a lanthanide's 4f shell in the core, it uses pslibrary's PAW files with an added f projector. That projector was set by agreement with VASP, so a repeat in VASP isn't wholly independent. "}, "run_times": ["melt and quench of 2 cells with the learned potential PET-MAD, 64 runs (162 atoms): 2,044 to 5,319 s each on 4 vCPUs (AMD EPYC, Intel Xeon).", "r²SCAN relaxation in our DFT code, 128 runs (162 atoms): 120 to 1,355 s each on 16 vCPUs (AMD EPYC, Intel Xeon).", "HSE06 single point in our DFT code, 4 runs (162 atoms): 487 to 841 s each on 16 vCPUs (AMD EPYC)."]}